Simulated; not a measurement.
{"formula": "LaIrCuAl5", "space_group": "Imm2", "property": "relaxed structure and formation energy", "method": {"name": "r²SCAN", "program": "dft", "known_error": "On alloys and other crystals with few anions or none in our tests, it missed measured formation enthalpies by 0.05 eV per atom and volumes by 1.5% on average. Its competing phases and elements may have used any of our builds. Put on one zero, their energies agreed within 0.13 meV per atom in nine of ten, but about one magnetic run in fifty ended in another state."}, "notes": ["A learned potential took the relaxation's first steps, and DFT finished it. No distortion of lower symmetry was looked for, except any that an order of spins or orbitals brings, so the crystal may be unstable against one.", "The values with spin–orbit coupling rest on a further run, with no atom moved. All the others leave it out.", "The hull is built from a list of measured and predicted phases of these elements, in the same method. Most of those were relaxed by a learned potential and then loosely by DFT, which in a few left the potential's cell as it was.", "In our tests the cohesive energies of 22 transition metals missed by 0.4 eV per atom on average, and a compound carries its elements' errors in proportion.", "The states at the Fermi level are averaged over about 0.1 eV.", "A label such as Al1 counts that element's sites, in the structure's order.", "The formation energy is relative to double hcp La, fcc Ir, fcc Cu and fcc Al.", "Our list of phases has no other structure of this formula, so none was compared."], "values": {"formation_energy_eV_per_atom": -0.654, "energy_above_hull_meV_per_atom": 25, "cohesive_energy_eV_per_atom": 4.77, "band_gap_eV": 0.0, "states_at_fermi_level_per_eV_per_atom": 0.31, "unenhanced_sommerfeld_coefficient_mJ_per_K2_per_mol_of_atoms": 0.74, "density_g_per_cm3": 6.1, "volume_Å3_per_atom": 18.03, "magnetic_order": "none", "formation_energy_with_spin_orbit_eV_per_atom": -0.65, "band_gap_with_spin_orbit_eV": 0.0, "states_at_fermi_level_with_spin_orbit_per_eV_per_atom": 0.32, "dimensions_of_bonding": 3, "is_polar": true, "nearest_neighbours_Å": {"Cu–Al": 2.34, "Ir–Al": 2.38, "La–Cu": 3.2}, "neighbours": {"La": "2 Cu at 3.20 Å, 2 Ir at 3.36 Å and 14 Al at 3.39 to 3.68 Å", "Ir": "7 Al (1 at 2.38, 2 at 2.48 and 4 at 2.55 Å) and 2 La at 3.36 Å", "Cu": "7 Al (1 at 2.34, 2 at 2.45 and 4 at 2.61 Å) and 2 La at 3.20 Å", "Al1": "1 Cu at 2.34 Å, 1 Ir at 2.38 Å (Cu–Al–Ir 180°), 8 Al (4 at 2.85 and 4 at 2.93 Å) and 2 La at 3.59 Å", "Al2": "1 Cu at 2.45 Å, 2 Ir at 2.55 Å, 6 Al at 2.68 to 3.08 Å and 3 La (2 at 3.39 and 1 at 3.68 Å)", "Al3": "1 Ir at 2.48 Å, 2 Cu at 2.61 Å, 6 Al at 2.72 to 3.08 Å and 3 La (2 at 3.40 and 1 at 3.63 Å)"}, "lowest_mixture_of_other_formulas": [{"formula": "La2Ir3Al9", "space_group": "Cmcm", "share_of_atoms": 0.525, "formation_energy_eV_per_atom": -0.887, "structure_is_from": "the Materials Project"}, {"formula": "LaCu2Al5", "space_group": "Immm", "share_of_atoms": 0.35, "formation_energy_eV_per_atom": -0.417, "structure_is_from": "Alexandria"}, {"formula": "LaCu6Al5", "space_group": "Fddd", "share_of_atoms": 0.075, "formation_energy_eV_per_atom": -0.406, "structure_is_by_analogy": true}, {"formula": "IrAl3", "space_group": "P6_3/mmc", "share_of_atoms": 0.05, "formation_energy_eV_per_atom": -0.742, "structure_is_from": "the Materials Project"}], "energy_above_that_mixture_meV_per_atom": 25}, "structure": {"cell": {"a": 4.076, "b": 7.175, "c": 9.867}, "sites": [["La", "2a", 0, 0, 0], ["Ir", "2b", 0, 0.5, 0.2294], ["Cu", "2b", 0, 0.5, 0.7503], ["Al", "2b", 0, 0.5, 0.9878], ["Al", "4d", 0, 0.1867, 0.6525], ["Al", "4d", 0, 0.1897, 0.3407]], "relaxed_in": "r²SCAN", "before_relaxation": {"source": "a calculated one from the Open Quantum Materials Database", "space_group": "Imm2", "cell": {"a": 4.084, "b": 7.217, "c": 9.893}, "sites": [["La", "2a", 0, 0, 0], ["Ir", "2b", 0, 0.5, 0.2306], ["Cu", "2b", 0, 0.5, 0.7485], ["Al", "2b", 0, 0.5, 0.9878], ["Al", "4d", 0, 0.1878, 0.6515], ["Al", "4d", 0, 0.1906, 0.3438]]}}, "notes_on_the_results": {"notes": ["No lower state came from starting with parallel spins."]}, "run_times": {"relaxation_and_ground_state": ["The learned potential PET-MAD, first guess at the structure, which DFT may not use (8 atoms): 12 s on 4 vCPUs (AMD EPYC).", "r²SCAN single point, 5 runs (8 atoms): from 10 s (288 k-points, light settings) to 21 s (288 k-points, spin-polarised, light settings) on 4 vCPUs (AMD EPYC), summing to 83 s.", "r²SCAN relaxation (8 atoms, 288 k-points, 5 steps): 11 s on 16 vCPUs (AMD EPYC).", "r²SCAN single point with band energies (8 atoms, 288 k-points, bands at 244 k-points): 11 s on 16 vCPUs (AMD EPYC).", "r²SCAN single point with density of states (8 atoms, 135 k-points, 1,080-point k-mesh for the density of states): 24 s on 4 vCPUs (AMD EPYC).", "r²SCAN+SOC single point with density of states (8 atoms, 135 k-points, 1,080-point k-mesh for the density of states): 22 s on 16 vCPUs (AMD EPYC).", "Together these used 20 vCPU-minutes."]}}